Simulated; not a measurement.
{"formula": "Sr2Mg6IrPt", "space_group": "Fm-3m", "property": "Mössbauer parameters", "of": {"nucleus": "193Ir"}, "method": {"name": "r²SCAN", "program": "dft", "known_error": "In our tests its isomer shifts missed 7 measured ones by 0.12 mm/s on average, of a range of 2.5, but none was in an alloy."}, "notes": ["The parameters are for atoms at rest. They are calculated with harder PAW data than usual. Velocities are for the γ ray of 73 keV.", "The isomer shift is against Ir metal, from the density at the nucleus by a straight line that is fitted to the measured shifts of 7 sites. So few sites make the known error itself unsure, and five of them are complex ions, which we calculated in salts of our own choice.", "The values leave out spin–orbit coupling."], "values": {"sites": {"Ir": {"isomer_shift_mm_per_s": 0.91, "quadrupole_splitting_mm_per_s": 0}}}, "structure": {"cell": {"a": 10.154}, "sites": [["Sr", "8c", 0.25, 0.25, 0.25], ["Mg", "24e", 0.2489, 0, 0], ["Ir", "4a", 0, 0, 0], ["Pt", "4b", 0.5, 0.5, 0.5]], "relaxed_in": "r²SCAN", "starting_structure": "a calculated one from the Alexandria database"}, "ground_state": {"method": "r²SCAN", "program": "dft", "energy_above_hull_meV_per_atom": 70, "magnetic_order": "none"}, "notes_on_the_results": {"notes": ["By Löwdin's projections, Ir's d orbitals hold 8.80 electrons. These counts move charge from anions to cations, so they compare only between sites with like neighbours, and to about 0.03 electron."]}, "run_times": {"this_property": ["r²SCAN single point with electric field gradients (10 atoms, 12×12×12 k-mesh, 800 eV cutoff): 39 s on 16 vCPUs (Intel Xeon).", "r²SCAN single point with electric field gradients (10 atoms, 9×9×9 k-mesh, 800 eV cutoff): 24 s on 4 vCPUs (AMD EPYC).", "r²SCAN single point (10 atoms, 7×7×7 k-mesh): 9 s on 4 vCPUs (AMD EPYC).", "Together these used 13 vCPU-minutes."]}}